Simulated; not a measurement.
{"formula": "CuGaIBr3", "space_group": "P1", "property": "effective masses", "method": {"name": "r²SCAN+rVV10 without spin–orbit coupling or phonons, as the bare bands' conductivity masses, averaged over each edge's carriers at 300 K", "program": "The DFT code and BoltzTraP2 26.3.1", "known_error": "We have no test on bands as narrow as its holes', whose masses depend strongly on the functional, and whose real carriers often hop as small polarons, while in our tests the electrons' masses of 12 semiconductors were 8% off HSE06's."}, "notes": ["A carrier's mass is the harmonic mean over directions.", "The distance to the next band is the least at one k-point, among the states within 0.1 eV of the edge.", "Spin–orbit coupling on its heavy atoms can change the masses markedly.", "The remaining notes are on the crystal's structure and ground state.", "r²SCAN binds monovalent Cu in halides too weakly against divalent Cu and the metal, by 0.3 to 0.5 eV for each Cu atom in our tests against measurement. So it makes the real CuCl, CuBr and CuI unstable, and halides with less Cu too stable.", "r²SCAN+rVV10 puts Cu's and Ag's filled d levels too high, so such a compound's gap is typically 1 to 2 eV too narrow, and can close."], "values": {"electron_mass_mₑ": 0.48, "electron_masses_by_direction_mₑ": {"along [110]": 0.38, "at 18° from [10−1]": 0.53, "at 3° from [01−1]": 0.57}, "electron_density_of_states_mass_mₑ": 0.46, "effective_density_of_conduction_states_at_300_K_per_cm3": 7.7e+18, "conduction_bottom_at": "Γ", "distance_to_the_next_conduction_band_eV": 1.77, "hole_mass_mₑ": 3.8, "hole_masses_by_direction_mₑ": {"at 16° from [1−10]": 2.0, "at 23° from c": 4.9, "at 18° from [110]": 14}, "hole_density_of_states_mass_mₑ": 4.8, "effective_density_of_valence_states_at_300_K_per_cm3": 2.7e+20, "valence_top_at": "Γ", "distance_to_the_next_valence_band_eV": 0.01}, "structure": {"cell": {"a": 5.716, "b": 5.79, "c": 6.689, "alpha": 66.25, "beta": 65.27, "gamma": 90.48}, "sites": [["Cu", "1a", 0, 0, 0], ["Ga", "1a", 0.743, 0.2395, 0.505], ["I", "1a", 0.1403, 0.6149, 0.2464], ["Br", "1a", 0.383, 0.3592, 0.7544], ["Br", "1a", 0.6235, 0.1241, 0.2543], ["Br", "1a", 0.8565, 0.8813, 0.7505]], "relaxed_in": "r²SCAN+rVV10", "starting_structure": "a calculated one from the Open Quantum Materials Database"}, "ground_state": {"method": "r²SCAN+rVV10", "program": "dft", "energy_above_hull_meV_per_atom": 4, "magnetic_order": "none"}, "run_times": {"this_property": ["r²SCAN+rVV10 single point with band energies, 5 runs (6 atoms, 4×4×4 k-mesh): from 7 s (bands at 265 k-points) to 12 s (bands at 320 k-points) on 16 vCPUs, summing to 48 s.", "BoltzTraP2, band interpolation and Boltzmann transport (6 atoms, 5 bands, 675 irreducible k-points): 13 s on 4 vCPUs (Intel Xeon).", "Together these used 14 vCPU-minutes."]}}